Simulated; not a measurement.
{"step": "cyclo[CH2CH2CH2CH2CH2CH]* → cyclo[CH2CH2CH2CH2CHCH]* + H*", "face": "RuAl(110)", "about": "Part of a network of reactions for the thermal atomic layer deposition of RuAl on itself. The slab was cut from the crystal at rev-vdW-DF2's lattice (a = 2.993 Å), and is 6.3 Å thick, with its lowest 50% of atoms held and Al and Ru outermost. In rev-vdW-DF2 its surface energy is 42% above that of the lowest face that was tried, (100), at chemical potentials midway between those of the film's equilibria with its two neighbouring solids. In rev-vdW-DF2's tests of this slab with Cl, CO and an adatom, a finer k-mesh than the energies' moved an energy of adsorption by up to 0.007 eV (0.4%), a wider cell (where the site was the same) by 0.01 eV (0.6%), and more held layers by 0.05 eV (2.7%), where the percentages are of those energies' mean size. The clean slab has no moment in rev-vdW-DF2, but r²SCAN+rVV10 has a magnetic state that is 1 meV an atom lower, which isn't used.", "method": "Plane-wave PAW DFT in our DFT code. rev-vdW-DF2 made the structures and vibrations, from starts that learned potentials proposed, and r²SCAN+rVV10, optB88-vdW and RPBE are single points on those structures. optB88-vdW is close kin to rev-vdW-DF2, so their agreement shows little, and RPBE has no dispersion, so it binds large fragments too weakly. A star marks what is adsorbed. Each fragment is alone in its cell on a clean face, where a film that grows is crowded and rough. Energies are electronic, with no zero-point energy unless they say so. The slab is Al32Ru32, with its lowest 32 atoms held, in a cell of 1.01 nm² by 25 Å, with a dipole correction. Its k-mesh is 2×2 shifted for structures and 3×3 for energies, which are extrapolated from a Gaussian smearing of 0.2 eV. Each energy had a search for lower electronic states. rev-vdW-DF2's also tested for a magnet, and the other methods have spin only where it found one. Wavenumbers are with the slab held still, so by the reduced mass the stretch of a bond to one of its atoms is too low, by up to about half where that atom is much the lighter. Reactants and products are each at their lowest found, and apart, from runs that aren't among those timed here. Atoms count as bonded within 1.22 times the sum of their covalent radii plus 0.1 Å, and hollows of different stacking aren't told apart.", "search": "The learned potential PET-MAD began 18 scans and 40 guesses with the bonds half made, and refined the lowest, which it also tried at 24 other places. Another learned potential climbed from 32 copies of the lowest tops. DFT tried 3 of the lowest paths, and a lower one may exist. Moves between sites and conformers are taken to be faster than the step. One calculator jumped between all these structures, which is the likely cause of any warning on its trajectory's energy.", "known_errors": ["Against 15 barriers of small molecules on Ru, Rh, Ir and NiAl, derived from measurements (three are those of functionals that match molecular beams, one of them RPBE), the mean absolute error was 0.41 eV (46% of the mean size) in rev-vdW-DF2, 0.50 (55%) in r²SCAN+rVV10, 0.35 (39%) in optB88-vdW and 0.16 (18%) in RPBE. On average rev-vdW-DF2 put the 7 from the gas 0.56 eV (77%) too low, the 5 splittings on the surface 0.29 eV (31%) too low and the 3 recombinations 0.28 eV (22%) too high. In rev-vdW-DF2, 29 differences between them of over 0.2 eV (0.87 on average) were 58% off, and 86% had the right sign. So rev-vdW-DF2 missed our pass mark (0.2 eV and 25%, with differences under 50% off and 85% right in sign). RPBE met it. Trends between faces are barely tested. No measured case had a halogen, a precursor or a large ligand, or was on Mo or a silicide.", "A random 162 steps were searched again on PET-MAD alone, about three times as hard and from another seed. In rev-vdW-DF2 its top was over 0.1 eV lower (about 14% of a typical barrier) in 24, and that much higher in 11. Only 10 of the lower ones were converged saddles that lead to the products, and those were at most 0.5 eV lower.", "As a test of the program alone, VASP made r²SCAN+rVV10 single points on the same structures for 1099 steps of smaller fragments without spin. Its barriers differed from our DFT code's by a mean 0.004 eV (0.6% of their mean size), and by at most 0.03."], "outcome": "The top is a saddle that was converged on DFT's forces, with a negative curvature along its mode. DFT relaxations from its two sides gave the structures before and after it. Those could stop at 0.05 eV/Å, so either may be a shelf and no true minimum.", "top_above_the_reactants_eV": {"rev-vdW-DF2": 0.07, "r²SCAN+rVV10": 0.08, "optB88-vdW": 0.09, "RPBE": 0.09, "range": "0.02 eV, of values near zero (0.02 eV without RPBE)"}, "reaction_energy_eV": {"rev-vdW-DF2": -0.52, "r²SCAN+rVV10": -0.5, "optB88-vdW": -0.56, "RPBE": -0.54, "range": "0.06 eV, 11% of their mean size (0.06 eV without RPBE)", "signs": "agree"}, "rates": {"about": "By transition-state theory, at kT/h over the highest in free energy of the top and the two sides, with no tunnelling, diffusion or count of equivalent paths. Where two fragments meet, a constant is per site, and is to be multiplied by both coverages. The adsorbate's atoms vibrate harmonically on a rigid slab, with imaginary modes and those under 50 cm⁻¹ raised to that, which understates the entropy of what is loosely bound.", "°C": [200, 300, 400], "forward": {"rev-vdW-DF2_zero_point_change_to_the_top_eV": -0.09, "rev-vdW-DF2_prefactor_over_the_top_at_300_°C_per_s": "9.1e+12", "log10_rate_constant_per_s": {"rev-vdW-DF2": [13.0, 13.1, 13.1], "r²SCAN+rVV10": [13.0, 13.0, 13.1], "optB88-vdW": [12.9, 12.9, 13.0], "RPBE": [12.9, 12.9, 13.0], "range": [0.1, 0.2, 0.1], "range_without_RPBE": [0.1, 0.2, 0.1]}}, "backward": {"rev-vdW-DF2_zero_point_change_to_the_top_eV": -0.01, "rev-vdW-DF2_prefactor_over_the_top_at_300_°C_per_s": "2.9e+12", "log10_rate_constant_per_s": {"rev-vdW-DF2": [6.2, 7.3, 8.1], "r²SCAN+rVV10": [6.4, 7.5, 8.2], "optB88-vdW": [5.7, 6.9, 7.7], "RPBE": [5.8, 7.0, 7.8], "range": [0.7, 0.6, 0.5], "range_without_RPBE": [0.7, 0.6, 0.5]}}}, "in_rev-vdW-DF2": {"apart": {"cyclo[CH2CH2CH2CH2CH2CH]*": "C to 2 Ru; H to 1 Ru (×2); C to 1 Ru", "cyclo[CH2CH2CH2CH2CHCH]*": "C to 1 Ru (×2); H to 1 Ru", "H*": "H to 2 Ru"}, "along_the_path": {"before": {"eV_against_the_top_on_the_structures_mesh": -0.07, "parting_C15–H16_Å": 1.23, "bonded": "C to 2 Ru; H to 1 Ru (×2); C to 1 Ru"}, "top": {"eV_against_the_top_on_the_structures_mesh": 0.0, "parting_C15–H16_Å": 1.51, "bonded": "C to 2 Ru; H to 1 Ru (×2); C to 1 Ru"}, "after": {"eV_against_the_top_on_the_structures_mesh": -0.54, "parting_C15–H16_Å": 2.47, "bonded": "C to 2 Ru; H to 1 Ru; C to 1 Ru; H to 1 Al and 2 Ru"}}, "at_the_top": {"bonds_to_the_slab_Å": {"C1–Ru(s)": [2.25, 2.49], "H2–Ru(s)": [1.96], "C15–Ru(s)": [2.27], "H16–Ru(s)": [1.68]}, "own_bonds_Å": {"C1–H2": 1.16, "C1–C3": 1.54, "C3–C6": 1.53, "C6–C9": 1.54, "C9–C12": 1.53, "C1–C15": 1.47, "C12–C15": 1.53}, "bader_charge_e": -0.34, "bader_charges_e": {"C1": -0.25, "C3": 0.02, "C6": 0.03, "C9": 0.04, "C12": 0.05, "C15": -0.07}, "work_function_eV": {"clean": 4.91, "with_it": 3.98}, "d_band_centre_of_the_bonded_atoms_when_clean_eV": -0.83, "largest_move_of_a_slab_atom_Å": 0.29, "wavenumbers_cm-1": "737i 53 69 98 147 186 253 267 340 453 468 492 571 673 726 787 847 868 904 944 990 1027 1033 1063 1089 1134 1158 1201 1212 1213 1243 1283 1306 1316 1327 1350 1399 1417 1428 1436 1825 2317 2712 2874 2890 2898 2905 2960 2962 2980 2983", "structure_Å": "C1 0.00 0.00 1.97; H2 -1.03 -0.52 1.94; C3 0.96 -0.85 2.82; H4 0.42 -1.04 3.77; H5 1.12 -1.85 2.37; C6 2.31 -0.20 3.12; H7 2.98 -0.34 2.24; H8 2.79 -0.77 3.94; C9 2.21 1.30 3.46; H10 2.77 1.53 4.38; H11 2.67 1.90 2.66; C12 0.76 1.77 3.62; H13 0.31 1.31 4.52; H14 0.73 2.86 3.77; C15 -0.13 1.38 2.44; H16 0.38 2.47 1.52; H17 -1.15 1.75 2.55; Ru(s) -1.28 -0.93 0.04; Ru(s) 0.44 1.38 0.24"}}, "run_times": ["a search for a fragment's poses with the learned potential PET-MAD (81 atoms): 377 s on 16 vCPUs (Intel Xeon).", "a search for a step's saddles with the learned potential PET-MAD (81 atoms): 479 s on 16 vCPUs (AMD EPYC).", "rev-vdW-DF2 search for a saddle and its ends in our DFT code, with the learned potential PET-MAD choosing the steps, 2 runs (81 atoms): 255 to 479 s each on 16 vCPUs (AMD EPYC, Intel Xeon).", "rev-vdW-DF2 relaxation of a slab in our DFT code (64 atoms): 22 s on 16 vCPUs (AMD EPYC).", "rev-vdW-DF2 single point on a slab in our DFT code, with a search for lower electronic states, 3 runs (64 to 81 atoms): 15 to 615 s each on 16 vCPUs (AMD EPYC, Intel Xeon).", "r²SCAN+rVV10 single point on a slab in our DFT code, with a search for lower electronic states, 2 runs (64 to 81 atoms): 103 to 202 s each on 16 vCPUs (AMD EPYC, Intel Xeon).", "optB88-vdW single point on a slab in our DFT code, with a search for lower electronic states, 2 runs (64 to 81 atoms): 29 to 56 s each on 16 vCPUs (AMD EPYC, Intel Xeon).", "RPBE single point on a slab in our DFT code, with a search for lower electronic states, 2 runs (64 to 81 atoms): 24 to 77 s each on 16 vCPUs (AMD EPYC, Intel Xeon).", "searches for saddles and their ends with a learned potential, and not DFT (81 atoms): 18 s on one shared H100.", "rev-vdW-DF2 force constants of an adsorbate by finite differences in our DFT code, 3 runs (81 atoms): 337 to 441 s each on 16 vCPUs (AMD EPYC, Intel Xeon)."]}